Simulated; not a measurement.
{"formula": "KV(HPO3)2", "space_group": "Cmc2_1", "property": "orbital make-up of the electronic states", "method": {"name": "r²SCAN+U (U = 1 eV on V), with Löwdin's projections of the states", "program": "our DFT code", "known_error": "In our tests on eleven compounds of Cr to Ni, VASP's U, which acts on other orbitals than our DFT code's, gave the d states 1 to 9 points more of the valence edge, in one made the lowest empty state another band's, and moved the d states' centre up by up to 0.4 eV and the anion's p down by up to 0.6 in the five where those were compared, while another choice of orbitals often changes a share by 10 to 60% of itself."}, "notes": ["Our DFT code projects the states on free atoms' orbitals, made orthogonal by Löwdin's method, and our own script averages over energy, so counts and shares are approximate.", "A shell's centre is the mean energy of the middle 80% of its filled states, over all its element's atoms, and its marks are the means around their 10% and 90% points. Its count includes its share of the bonds, so a formally empty shell has one too.", "Energies are from the valence-band top, and states are counted down to −12 eV, or −17 for K 3p. A shell may have gaps between its marks, so its centre is a mean and needn't be a level. Weight in a distant band can pull a mark far out, and the centre too.", "The U lowers the filled states of the shell that it acts on and raises the empty ones, so these figures depend on its size.", "The shares of the highest filled and the lowest empty state are means over any states that are degenerate with them. Those within 0.3 eV can differ, since a flatter band nearby can outweigh that state.", "The rest of the states lies in shells that aren't named, such as most elements' outer s, or in no orbital, as between the atoms. Most metals' empty p shells aren't projected on, so their neighbours' counts and shares take in part of that weight.", "The remaining notes are on the crystal's structure and ground state.", "In our tests on oxides, the gap in r²SCAN with a U missed measured ones by 0.5 eV on average, and was about as often too wide as too narrow.", "r²SCAN+U can choose the wrong magnetic order, or give one to a crystal that really has none.", "With a U, an order of the d orbitals can distort a crystal far more than it really does."], "caution": "Some of these results are doubtful; see the notes after them.", "values": {"filled_shells": {"K 3p": {"electrons_per_atom": 6.0, "centre_eV": -13.0, "lower_mark_eV": -13.0, "upper_mark_eV": -13.0}, "V 3d": {"electrons_per_atom": 3.0, "centre_eV": -2.5, "lower_mark_eV": -7.1, "upper_mark_eV": -0.3}, "H 1s": {"electrons_per_atom": 1.0, "centre_eV": -5.58, "lower_mark_eV": -10.0, "upper_mark_eV": -2.6}, "P 3p": {"electrons_per_atom": 1.5, "centre_eV": -6.95, "lower_mark_eV": -8.7, "upper_mark_eV": -4.5}, "O 2p": {"electrons_per_atom": 5.1, "centre_eV": -4.45, "lower_mark_eV": -7.7, "upper_mark_eV": -2.4}}, "shares_within_0.3_eV_of_the_valence_band_top_percent": {"V 3d": 70, "O 2p": 27, "P 3p": 1, "the rest": 2}, "shares_within_0.3_eV_of_the_conduction_band_bottom_percent": {"V 3d": 86, "O 2p": 10, "P 3p": 2, "the rest": 2}, "shares_of_the_highest_filled_state_percent": {"V 3d": 67, "O 2p": 32, "the rest": 1}, "shares_of_the_lowest_empty_state_percent": {"V 3d": 88, "O 2p": 7, "P 3p": 3, "the rest": 3}, "other_spins_edge_below_the_valence_band_top_eV": 1.64, "other_spins_edge_above_the_conduction_band_bottom_eV": 1.27, "top_and_bottom_have_opposite_spins": false}, "structure": {"cell": {"a": 5.318, "b": 9.311, "c": 12.186}, "sites": [["K", "4a", 0, 0.1646, 0], ["V", "4a", 0, 0.1683, 0.2954], ["H", "4a", 0, 0.1674, 0.5506], ["H", "4a", 0, 0.4984, 0.7386], ["P", "4a", 0, 0.1661, 0.6649], ["P", "4a", 0, 0.4978, 0.8527], ["O", "4a", 0, 0.0089, 0.6975], ["O", "4a", 0, 0.3472, 0.394], ["O", "8b", 0.2358, 0.4175, 0.8924], ["O", "8b", 0.2383, 0.2463, 0.6983]], "relaxed_in": "r²SCAN+U (U = 1 eV on V)", "starting_structure": "a calculated one from the Materials Cloud three-dimensional crystals database, as copied in the data set Massive Atomic Diversity"}, "ground_state": {"method": "r²SCAN+U", "program": "our DFT code", "energy_above_hull_meV_per_atom": 0, "magnetic_order": "ferromagnetic", "kind_of_order_is_decided_in_this_method": false}, "notes_on_the_results": {"notes": ["What a shell has below the lowest energy that is counted, as in the 2s bands of N, O and F, is left out, so its count can be short. That limit may run through a band here, so the marks and centres of H 1s may depend on it.", "The highest energy at which K 3p holds most of the states is −12.94 eV, and the next band begins 2.35 eV above that.", "The remaining notes are on the crystal's structure and ground state.", "The crystal's relaxation began in space group P6_3mc with 24 atoms in the primitive cell, and didn't keep that symmetry.", "The magnetic order is undecided, since the lowest states are too close to rank with confidence.", "The gap depends on the order: in r²SCAN+U and on the same k-points, another state, with opposed spins and no net moment, has a gap that is 0.33 eV wider.", "The electrons with a U may settle in several states, and this is the lowest that a search found in this cell."]}, "run_times": {"this_property": ["Our DFT code, r²SCAN+U single point with density of states (24 atoms, 108 k-points, 720-point k-mesh for the density of states, spin-polarised): 93 s on 16 vCPUs (AMD EPYC)."]}}